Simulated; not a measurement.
{"property": "how strain changes a point defect's energies", "host": "rock-salt ZrN", "formula": "ZrN", "defect": "Ge on a site of Zr", "symbol": "Ge_Zr", "method": "Plane-wave PAW DFT, in a supercell of 128 sites with 6×6×6 k-points, Methfessel–Paxton smearing of 0.2 eV and the defect's own symmetry, at 0 K and without vibrations, dispersion or spin–orbit coupling. It started on that site and was rattled and relaxed, and no other site was searched. PBEsol relaxed the atoms to 0.005 eV/Å without strain, and to 0.01 at each strain of the series. r²SCAN and RPBE each moved the atoms again, without strain. Each method has its own lattice and elastic constants, and its cutoff's middle is 510 eV in PBEsol, 570 eV in r²SCAN and 510 eV in RPBE. Each relaxed cell was searched for lower electronic states of that symmetry. A strained one starts from the unstrained structure and magnetic order, so another form may come lower under strain. Dipoles come from the stress less the perfect supercell's, averaged over the defect's own symmetry.", "known_error": "On about 4×4×4 k-points the main method (PBEsol, or RPBE in Fe, Co and Ni) missed 63 measured volumes of solutes and vacancies in elemental metals by just over 25% of their mean size on average, with every clear sign right, which narrowly fails a mark that was set beforehand. It was worst in iron and for both vacancies that were checked, whose contractions came out about twice the measured ones. No compound was checked. The series' departures from straight lines depend on the k-mesh, and are unsure.", "definitions": "Strain and stress are positive in tension. The conventional cell's a lies along x and its b in the plane of x and y, and tensors are listed as xx, yy, zz, yz, xz and xy. The elastic dipole is minus the formation energy's slope in the strain, with the atoms' chemical potentials fixed. The relaxation volume is that energy's slope in the pressure, where 1 Å³ is 6.24 meV/GPa. It's the crystal's change of volume at a fixed number of sites. An atom's listed neighbours are only its nearest, and may leave out bonds that are over about a tenth longer. Under biaxial strain the crystal is a film on the named plane with a free face, and under uniaxial stress a bar along the named direction with free sides, both by linear elasticity.", "notes": [], "host_crystal": {"space_group": "Fm-3m", "a_b_c_Å": {"PBEsol": [4.552, 4.552, 4.552], "r²SCAN": [4.586, 4.586, 4.586], "RPBE": [4.619, 4.619, 4.619]}, "volume_per_atom_Å3": {"PBEsol": 11.79, "r²SCAN": 12.06, "RPBE": 12.32}, "bulk_modulus_GPa": {"PBEsol": 269, "r²SCAN": 262, "RPBE": 237}, "elastic_constants_in_PBEsol_GPa": {"C11": 582, "C12": 112, "C44": 124}}, "structure_in_PBEsol": {"point_group_within_0.04_Å": "m-3m", "in_words": "One Ge has 6 N at 2.28 Å, and lies on a site of Zr, which in the perfect crystal has 6 neighbours at a mean 2.28 Å.", "nearest_atoms_Å": ["Ge 0.00 0.00 0.00", "N 2.28 0.00 0.00", "N 0.00 0.00 -2.28", "N 0.00 0.00 2.28", "N 0.00 -2.28 0.00", "N 0.00 2.28 0.00", "N -2.28 0.00 0.00"]}, "Bader_charges_and_volumes_in_PBEsol": "Ge +1.10 e and 11.5 Å³; the perfect host's N -1.87 e and 12.0 Å³; the perfect host's Zr +1.87 e and 11.6 Å³", "elastic_dipole_eV": {"PBEsol": [2.0, 2.0, 2.0, 0.0, 0.0, 0.0], "r²SCAN": [2.4, 2.4, 2.4, 0.0, 0.0, 0.0], "RPBE": [2.9, 2.9, 2.9, 0.0, 0.0, 0.0]}, "relaxation_volume_Å3": {"PBEsol": 1.2, "r²SCAN": 1.4, "RPBE": 1.9}, "slopes_of_the_formation_energy": {"meV_per_%_of_biaxial_strain": {"(0 0 1)": {"PBEsol": -32, "r²SCAN": -37, "RPBE": -45}}, "meV_per_%_of_strain_under_uniaxial_stress": {"[1 0 0]": {"PBEsol": -13, "r²SCAN": -15, "RPBE": -18}}}, "agreement_of_the_methods": "Each of the defect's volumes and slopes has 3 methods. Of the 3 that aren't close to zero, they agree on every sign, and their range is a median 29% of the largest size.", "series_in_PBEsol": {"hydrostatic_pressure": {"volume_change_%": [-1.5, 0.0, 1.5], "pressure_GPa": [4.17, 0.0, -3.89], "defect": {"change_in_formation_energy_meV": [25, 0, -34], "mean_distance_from_Ge_to_its_6_nearest_N_Å": [2.26, 2.284, 2.306]}}, "biaxial_strain_on_(0 0 1)": {"strain_%": [-2.0, -1.0, 0.0, 1.0, 2.0], "stress_GPa": [-14.84, -6.95, 0.0, 6.1, 11.43], "volume_change_per_unit_strain": 1.61, "defect": {"change_in_formation_energy_meV": [19, 21, 0, -41, -97], "mean_distance_from_Ge_to_its_6_nearest_N_Å": [2.226, 2.257, 2.284, 2.308, 2.329]}}, "uniaxial_stress_along_[1 0 0]": {"strain_%": [-1.0, 0.0, 1.0], "stress_GPa": [-5.77, 0.0, 5.15], "volume_change_per_unit_strain": 0.68, "defect": {"change_in_formation_energy_meV": [9, 0, -17], "mean_distance_from_Ge_to_its_6_nearest_N_Å": [2.273, 2.284, 2.294]}}}, "run_times": ["PBEsol relaxation, in the DFT code (128 atoms): 159 s on 32 vCPUs (Intel Xeon).", "PBEsol relaxation and search for lower states of the perfect supercell, in the DFT code (128 atoms): 114 s on 32 vCPUs (Intel Xeon).", "PBEsol relaxation and search for lower states, in the DFT code (128 atoms): 471 s on 32 vCPUs (Intel Xeon).", "PBEsol relaxations and searches for lower states under strain of the perfect supercell, in the DFT code, 3 runs (128 atoms): 236 to 870 s each on 32 vCPUs (AMD EPYC, Intel Xeon).", "PBEsol relaxations and searches for lower states under strain, in the DFT code, 3 runs (128 atoms): 383 to 3,057 s each on 32 vCPUs (AMD EPYC, Intel Xeon).", "r²SCAN relaxation and search for lower states of the perfect supercell, in the DFT code (128 atoms): 167 s on 32 vCPUs (Intel Xeon).", "r²SCAN relaxation and search for lower states, in the DFT code (128 atoms): 455 s on 32 vCPUs (Intel Xeon).", "RPBE relaxation and search for lower states of the perfect supercell, in the DFT code (128 atoms): 165 s on 32 vCPUs (Intel Xeon).", "RPBE relaxation and search for lower states, in the DFT code (128 atoms): 242 s on 32 vCPUs (AMD EPYC)."]}